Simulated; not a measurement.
{"formula": "Hf3VRu2", "space_group": "P4/mmm", "property": "electric field gradients and quadrupole couplings", "method": {"name": "r²SCAN", "program": "dft", "known_error": "In our tests on 74 crystals, none a known magnet or with a U, 83 quadrupole couplings lay typically 10% from the measured ones, but small ones can be far off, and in four salts with nearly degenerate d orbitals Fe's Mössbauer splittings were mostly 1.6 to 3 times too large."}, "notes": ["The gradients are for atoms at rest. Vzz is the tensor's principal value of largest size. A coupling is the size of eQVzz/h, for the isotope's tabulated quadrupole moment Q (Stone, IAEA, INDC(NDS)-0833, 2021). A site's number counts its element's sites in the structure's order.", "Spin–orbit coupling is left out, which can move the gradients at and beside Hf. In our tests it moved some heavy elements' by next to nothing, and Bi's in Bi₂Se₃ by over half.", "The gradients are those of the magnetic state, whose order, uneven filling of the orbitals or slight distortion can give a site a gradient or an asymmetry that the structure's symmetry forbids. Where it makes a site's atoms differ, the largest is given. An NQR line leaves out the hyperfine field of that order, which would split it.", "The remaining notes are on the crystal's structure and ground state.", "r²SCAN can give a metal moments that are too large, or that the real one lacks, and can choose the wrong order."], "caution": "Some of these results are doubtful; see the notes after them.", "values": {"sites": {"Hf1": {"Vzz_1e21_V_per_m2": 1.02, "asymmetry": 0.0, "isotope": "177Hf", "quadrupole_coupling_size_MHz": 83.5, "highest_NQR_line_MHz": 17.9}, "Hf2": {"Vzz_1e21_V_per_m2": -1.93, "asymmetry": 0.0, "isotope": "177Hf", "quadrupole_coupling_size_MHz": 157, "highest_NQR_line_MHz": 33.6}, "V": {"Vzz_1e21_V_per_m2": 4.16, "asymmetry": 0.0, "Vzz_axis": "along c", "isotope": "51V", "quadrupole_coupling_size_MHz": 5.23, "highest_NQR_line_MHz": 1.12}, "Ru": {"Vzz_1e21_V_per_m2": -3.12, "asymmetry": 0.0, "isotope": "101Ru", "quadrupole_coupling_size_MHz": 34.7, "highest_NQR_line_MHz": 10.4}}}, "structure": {"cell": {"a": 3.259, "c": 9.858}, "sites": [["Hf", "1a", 0, 0, 0], ["Hf", "2g", 0, 0, 0.3252], ["V", "1d", 0.5, 0.5, 0.5], ["Ru", "2h", 0.5, 0.5, 0.1638]], "relaxed_in": "r²SCAN", "starting_structure": "a calculated one from the Alexandria database"}, "ground_state": {"method": "r²SCAN", "program": "dft", "energy_above_hull_meV_per_atom": 0, "magnetic_order": "antiferromagnetic"}, "notes_on_the_results": {"notes": ["By Löwdin's projections, V's d orbitals hold 3.83 electrons, and dxy + dx²−y² − (dxz + dyz)/2 − dz² is +0.05, with z along the axis of Vzz. These counts move charge from anions to cations, so they compare only between sites with like neighbours, and to about 0.03 electron. A positive imbalance makes Vzz more positive, but uneven p orbitals, which aren't counted, often outweigh it.", "At Hf1, Hf2 and Ru, a coarser mesh of k-points may change the gradient by up to a quarter, or by 0.04 × 10²¹ V/m² where it is small."]}, "run_times": {"this_property": ["r²SCAN single point with electric field gradients, 2 runs (12 atoms, spin-polarised): 31 s (512 k-points) and 44 s (1,125 k-points) on 16 vCPUs (AMD EPYC).", "r²SCAN single point (12 atoms, 512 k-points, spin-polarised): 38 s on 16 vCPUs (AMD EPYC).", "Together these used 30 vCPU-minutes."]}}